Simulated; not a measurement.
{"formula": "GdOs2", "space_group": "P6_3/mmc", "property": "Mössbauer parameters", "of": {"nucleus": "155Gd"}, "method": {"name": "r²SCAN", "program": "dft", "known_error": "In our tests its isomer shifts missed 17 measured ones by 0.02 mm/s on average, of a range of 0.7."}, "notes": ["The parameters are for atoms at rest. Velocities are for the γ ray of 86.5 keV. The coupling is eQVzz, for the ground level's tabulated quadrupole moment Q of +1270 mb (Stone, IAEA, INDC(NDS)-0833, 2021).", "The isomer shift is against a source in SmPd₃, from the density at the nucleus by a straight line that is fitted to the measured shifts of 17 sites. Thirteen of those sites are in closely related silicides, and none is in an oxide. In our tests on three metals, Vzz was 0.4 to 1.6 times the measured one.", "Spin–orbit coupling is left out, which can move the gradients at and beside Gd and Os. In our tests it moved some heavy elements' by next to nothing, and Bi's in Bi₂Se₃ by over half.", "The gradients are those of the magnetic state, whose order, uneven filling of the orbitals or slight distortion can give a site a gradient or an asymmetry that the structure's symmetry forbids.", "The remaining notes are on the crystal's structure and ground state.", "r²SCAN can choose the wrong magnetic order in a metal."], "caution": "The crystal's structure or ground state is in some doubt; see the notes after the results.", "structure": {"cell": {"a": 5.289, "c": 8.96}, "sites": [["Gd", "4f", "1/3", "2/3", 0.0658], ["Os", "2a", 0, 0, 0], ["Os", "6h", 0.8295, 0.659, 0.25]], "relaxed_in": "r²SCAN", "starting_structure": "a measured one from the Crystallography Open Database"}, "values": {"sites": {"Gd": {"isomer_shift_mm_per_s": 0.23, "quadrupole_coupling_mm_per_s": -0.82, "Vzz_1e21_V_per_m2": -1.86, "asymmetry": 0, "Vzz_axis": "along c (towards a neighbouring Gd)"}}}, "ground_state": {"method": "r²SCAN", "program": "dft", "energy_above_hull_meV_per_atom": 0, "magnetic_order": "ferromagnetic"}, "notes_on_the_results": {"notes": ["No hyperfine field is given, since in our tests at Eu and Gd its contact part was 3 to 8 times the whole measured field.", "The remaining notes are on the crystal's structure and ground state.", "Learned potentials relaxed some other structures of this formula and put them higher, and DFT didn't calculate them, so one may still be lower."]}, "run_times": {"this_property": ["r²SCAN single point with electric field gradients, 2 runs (12 atoms, spin-polarised): 49 s (600 k-points) and 77 s (1,008 k-points) on 16 vCPUs (AMD EPYC)."]}}